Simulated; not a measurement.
{"molecule": "SnI3", "what": "The cross section and rate for the ionisation of tin triiodide by electrons, with its polarisability, in the gas", "formula": "I3Sn", "about": "Each species is calculated as one molecule in vacuum, in its lowest form found. Molecules are chosen to fill series, and some have never been made.", "series": ["The ions of MI3, in the gas", "The ions of SnI2X, in the gas", "The ions of SnX3, in the gas", "The ions of SnH₃₋ₙIₙ, in the gas", "The ions of SnMe₃₋ₙIₙ, in the gas", "The ions of SnF₃₋ₙIₙ, in the gas", "The ions of SnCl₃₋ₙIₙ, in the gas", "The ions of SnBr₃₋ₙIₙ, in the gas", "The ions of SnIₙ, in the gas"], "method": {"structure": "The lowest form found of the neutral, a doublet, from starts that the learned potential OrbMol-v2 proposed. It was relaxed in ωB97X-D3(BJ), in PySCF.", "cross_section": "The binary-encounter-Bethe (BEB) model of Kim and Rudd (Phys. Rev. A 50, 3954), a formula with no fitted constant, on the binding and kinetic energies of Hartree–Fock orbitals from PySCF 2.15.1. Those are in def2-TZVP. The level with the largest share (89%) of the orbital that ωB97X-D3(BJ)'s ion lacks is moved to ωB97M-V's vertical ionisation energy, as is any that lies above that, and the others keep Hartree–Fock's energies, which are often too deep. The rates depend strongly on those levels, so they're rougher than the peak. It's the total over all the ions that a collision gives, but leaves out excitation followed by autoionisation. Orbitals of like energies are listed together. Atoms beyond Ne have that basis uncontracted, and SBKJC core potentials, after Huo and Kim (Chem. Phys. Lett. 319, 576). Ionisation from those cores is left out.", "on_G₀W₀'s_levels": "The same sum, on ωB97X-D3(BJ)'s orbitals in that basis, with their binding energies from PySCF's G₀W₀ (density-fitted, by analytic continuation), and with no level moved. Each estimates a band of the photoelectron spectrum, without spin–orbit coupling, though beyond about 20 eV a real band often breaks up into satellites. Levels that DFT puts deeper than 40 eV only keep DFT's energies, and are marked so. A level's make-up is Löwdin's, in the free atoms' orbitals. Each spin has levels of its own, which only roughly stand for the ion's multiplets.", "dipole_and_polarisability": "ωB97M-V without its VV10 term, in PySCF, with all electrons in x2c-TZVPPall and diffuse functions. The polarisability is the electronic part alone, from the dipole in small static fields."}, "checks_against_measurements": ["On 13 measured peak cross sections of main-group molecules (etchants, CO2 and halides of Si, Ga, Ge and Sn), BEB on Hartree–Fock's levels is off by a mean of 1.54 Å² (20.6%), and it misses the limits that were set beforehand (20% in values, 50% in their differences, and 85% of those with the right sign). Its mean signed error is -9.8%, and its largest is 3.71 Å². Its differences between related molecules are 38% off, and 10 of the 11 that are clearly not zero have the right sign. On those 13, BEB on G₀W₀'s levels is off by 22.7%, and misses the limits too. On 7 more (alcohols, oxides of nitrogen and C2H2), which are too few to judge, the two are off by 12.5% and 20.6%, or 16.1% and 19.5% with a rough value for SiMe4.", "The rates, and the cross sections away from the peak, aren't checked.", "On 240 measured photoelectron bands up to 20 eV, of 50 small closed-shell molecules with no metal (matched in order), G₀W₀ is off by a mean of 0.24 eV (1.6%) and at most 1.0 eV, which passes the limit of 3% that was set beforehand. On 58 measured first bands of closed shells, many with heavy atoms, G₀W₀ is off by a mean of 0.15 eV (1.3%) and at most 0.5 eV, which passes the limit of 3% that was set beforehand. Radicals' aren't checked.", "On 16 measured polarisabilities (of hydrides, halides, three metallocenes and OsO4), ωB97M-V is off by a mean of 0.31 Å³ (3.6%), which passes the limit of 6% that was set beforehand, as do its trends. It had no case like this one, so this counts as unchecked."], "vertical_ionisation_energy_eV": {"ωB97M-V": 8.31, "PBE0-D3(BJ)": 8.2, "r²SCAN-D4": 8.19, "B2GP-PLYP-D3(BJ)": 8.14, "CCSD(T)": 8.13}, "Hartree–Fock_orbitals_[binding_eV,kinetic_eV,electrons]": [[9.1, 13.6, 1, "moved to the ionisation energy"], [10.3, 13.6, 6], [10.6, 12.7, 2], [10.9, 12.6, 2], [11.2, 11.3, 1], [11.8, 10.6, 1], [12.1, 11.8, 2], [12.6, 12.2, 2], [16.1, 10.2, 1], [17.2, 9.7, 1], [24.4, 10.2, 4], [25.2, 8.7, 2]], "BEB_cross_section_Å²": {"10 eV": 0.279, "12 eV": 2.05, "15 eV": 6.05, "20 eV": 11.2, "30 eV": 16.5, "50 eV": 19.3, "70 eV": 18.7, "100 eV": 17.0, "200 eV": 12.1, "500 eV": 6.57, "1000 eV": 3.85}, "its_peak": {"eV": 52, "Å²": 19.3}, "BEB_rate_coefficient_for_Maxwellian_electrons_m³_per_s": {"kT = 2 eV": {"value": 1e-15, "with_the_methods'_highest_and_lowest_ionisation_energies": [1e-15, 1.1e-15]}, "kT = 3 eV": {"value": 7.5e-15, "with_the_methods'_highest_and_lowest_ionisation_energies": [7.5e-15, 7.6e-15]}, "kT = 5 eV": {"value": 4.1e-14, "with_the_methods'_highest_and_lowest_ionisation_energies": [4.1e-14, 4.2e-14]}, "kT = 10 eV": {"value": 1.8e-13, "with_the_methods'_highest_and_lowest_ionisation_energies": [1.8e-13, 1.8e-13]}}, "on_G₀W₀'s_levels": {"G₀W₀_levels_[binding_eV,kinetic_eV,electrons,make-up]": [[8.5, 13.9, 1, "57% I 5p, 23% Sn 5p"], [9.8, 13.8, 4, "100% I 5p"], [10.0, 13.3, 4, "99% I 5p"], [10.4, 12.8, 2, "99% I 5p"], [10.7, 11.1, 1, "82% I 5p"], [11.1, 10.8, 1, "72% I 5p, 24% Sn 5p"], [11.6, 11.9, 2, "74% I 5p, 20% Sn 5p"], [11.9, 12.3, 2, "76% I 5p"], [15.2, 10.3, 1, "42% Sn 5s, 40% I 5p"], [15.7, 10.0, 1, "48% Sn 5s, 34% I 5p"], [21.1, 10.4, 4, "89% I 5s"], [21.8, 8.8, 2, "79% I 5s"]], "BEB_cross_section_Å²": {"10 eV": 0.309, "12 eV": 2.83, "15 eV": 7.25, "20 eV": 12.7, "30 eV": 18.6, "50 eV": 21.2, "70 eV": 20.5, "100 eV": 18.4, "200 eV": 13.1, "500 eV": 7.05, "1000 eV": 4.12}, "its_peak": {"eV": 51, "Å²": 21.2}, "BEB_rate_coefficient_for_Maxwellian_electrons_m³_per_s": {"kT = 2 eV": 1.3e-15, "kT = 3 eV": 9e-15, "kT = 5 eV": 4.8e-14, "kT = 10 eV": 2e-13}, "agreement": "Its first level, at 8.53 eV, is within 1% of ωB97M-V's vertical ionisation energy without its spin–orbit shift. Its peak is 10% above that on Hartree–Fock's levels, and its rate at kT = 3 eV is 21% above theirs."}, "in_ωB97M-V": {"dipole_moment_D": 1.11, "mean_polarisability_Å³": 23.4}, "atoms_in_ωB97X-D3(BJ)_Å": "Sn 0.000 0.000 0.000; I 1.958 -1.402 -1.101; I 0.805 2.512 0.233; I -0.457 -0.957 2.426", "run_times": ["ωB97X-D3(BJ) relaxations of a neutral species, with its vibrations, and its single points in four functionals and with spin–orbit coupling, and its ions at that structure, its Hartree–Fock orbitals and its dipole in small fields, in PySCF (4 atoms): 717 s on 8 vCPUs (AMD EPYC).", "ωB97X-D3(BJ) single points of a neutral and its cation, with the neutral's Hartree–Fock orbitals and G0W0 levels, in PySCF (4 atoms): 98 s on 8 vCPUs (Intel Xeon)."]}